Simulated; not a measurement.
{"fragment": "Ta(CH3O)", "formula": "TaCH3O", "face": "TaSi₂(10-12)", "about": "Part of a network of reactions for the thermal atomic layer deposition of TaSi2 on itself. The slab was cut from the crystal at rev-vdW-DF2's lattice (a = 4.800, c = 6.586 Å), and is 7.6 Å thick, with its lowest 52% of atoms held and Si outermost. In rev-vdW-DF2 it had the lowest surface energy of 24 endings of 6 low-index faces that aren't polar, each in its smallest cell, at chemical potentials midway between those of the film's equilibria with its two neighbouring solids. In rev-vdW-DF2's tests of this slab with Cl, CO and an adatom, a finer k-mesh than the energies' moved an energy of adsorption by up to 0.009 eV (0.6%), a wider cell (where the site was the same) by 0.01 eV (0.7%), and more held layers by 0.06 eV (3.8%), where the percentages are of those energies' mean size.", "method": "Plane-wave PAW DFT. rev-vdW-DF2 made the structures and vibrations, from starts that learned potentials proposed, and r²SCAN+rVV10, optB88-vdW and RPBE are single points on those structures. optB88-vdW is close kin to rev-vdW-DF2, so their agreement shows little, and RPBE has no dispersion, so it binds large fragments too weakly. A star marks what is adsorbed. Each fragment is alone in its cell on a clean face, where a film that grows is crowded and rough. Energies are electronic, with no zero-point energy unless they say so. The slab is Ta27Si60, with its lowest 45 atoms held, in a cell of 1.53 nm² by 25 Å, with a dipole correction. Its k-mesh is 2×2 shifted for structures and 3×3 shifted for energies, which are extrapolated from a Gaussian smearing of 0.2 eV. Each energy had a search for lower electronic states. rev-vdW-DF2's also tested for a magnet, and the other methods have spin only where it found one. Free molecules and solids were relaxed in rev-vdW-DF2 too, in cells and meshes of their own, and each method has one cutoff for them and the slab. Atoms count as bonded within 1.22 times the sum of their covalent radii plus 0.1 Å, and hollows of different stacking aren't told apart. Wavenumbers are with the slab held still, so by the reduced mass the stretch of a bond to one of its atoms is too low, by up to about half where that atom is much the lighter.", "search": "The learned potential PET-MAD relaxed 112 starts, which were made by docking it at random sites. It then tried 64 changes to the lowest. Another learned potential relaxed 144 more starts. DFT relaxed 5 of the proposed structures.", "known_errors": ["Against 9 binding energies of H, O and small molecules on Ru, Rh and Ir, derived from measurements, the mean absolute error was 0.33 eV (29% of the mean size) in rev-vdW-DF2, 0.49 (43%) in r²SCAN+rVV10, 0.33 (29%) in optB88-vdW and 0.29 (25%) in RPBE. In rev-vdW-DF2, all of them were too strong. RPBE's error is mostly that of NH₃ and two alkanes, which it binds too weakly or not at all. In rev-vdW-DF2, 7 differences between them of over 0.2 eV (0.61 on average) were 25% off, and 100% had the right sign. So rev-vdW-DF2 missed our pass mark (0.2 eV and 25%, with differences under 50% off and 85% right in sign). Trends between faces are barely tested. No measured case had a halogen, a precursor or a large ligand, or was on Mo or a compound.", "In all 26 whole reactions that were checked against tabulated enthalpies (of metal halides, carbonyls and RuO₄), all four methods put the way from the gaseous precursor to the film too far uphill, by a mean 1.6 to 1.9 eV a molecule (47% to 57% of the mean size). Their spread doesn't show this error, and how it's shared among the steps is unknown.", "A random 75 early fragments were searched again, about three times as hard and from another seed. In rev-vdW-DF2 that found a state over 0.1 eV lower (3% of a mean formation energy) in 6 of them, by at most 0.8 eV. The larger ones among them had had about 50 to 65 starts on PET-MAD, where later ones have 112."], "first_starts_that_became_something_else_on_PET-MAD": {"Ta* + CH3O*": 2}, "formation_energy_eV": {"reaction": "Ta(solid) + CH4(g) + H2O(g) → Ta(CH3O)* + 1.5 H2(g)", "rev-vdW-DF2": -0.34, "r²SCAN+rVV10": -0.43, "optB88-vdW": -0.39, "RPBE": -0.1, "range": "0.33 eV, 105% of their mean size (0.09 eV without RPBE)", "signs": "agree"}, "in_rev-vdW-DF2": {"bonded": "Ta to 5 Si and 2 Ta", "bonds_to_the_slab_Å": {"Ta1–Si(s)": [2.56, 2.6, 2.65, 2.69, 2.75], "Ta1–Ta(s)": [3.19, 3.23]}, "own_bonds_Å": {"C2–H3": 1.1, "C2–H4": 1.1, "C2–H5": 1.1, "Ta1–O6": 1.87, "C2–O6": 1.41}, "bader_charge_e": 0.76, "bader_charges_e": {"Ta1": 1.28, "C2": 0.53, "H3": 0.03, "H4": 0.03, "H5": 0.03, "O6": -1.14}, "work_function_eV": {"clean": 4.94, "with_it": 4.33}, "d_band_centre_of_the_bonded_atoms_when_clean_eV": 0.62, "largest_move_of_a_slab_atom_Å": 0.28, "wavenumbers_cm-1": "33 47 61 86 125 136 171 193 488 1135 1137 1146 1427 1438 1438 2927 2999 3000", "poses_and_their_eV_above_it_on_the_structures_mesh": [["Ta to 5 Si and 2 Ta", 0.0], ["Ta to 3 Si and 3 Ta", 0.21]], "structure_Å": "Ta1 0.00 0.00 0.92; C2 0.42 -0.52 4.13; H3 -0.21 0.16 4.73; H4 0.15 -1.56 4.37; H5 1.48 -0.35 4.37; O6 0.19 -0.29 2.76; Si(s) -0.20 0.17 -1.66; Ta(s) -2.61 -0.78 -0.74; Ta(s) 0.57 2.70 -0.77; Si(s) 1.65 -1.41 -0.66; Si(s) -0.78 -2.46 -0.03; Si(s) 2.30 0.92 -0.01; Si(s) -1.81 1.60 0.09"}, "run_times": ["a search for a fragment's poses with the learned potential PET-MAD (93 atoms): 755 s on 16 vCPUs (AMD EPYC).", "relaxations with a learned potential, and not DFT (93 atoms): 22 s on one shared H100.", "rev-vdW-DF2 relaxation of a slab, 6 runs (87 to 93 atoms): 36 to 526 s each on 16 vCPUs (AMD EPYC, Intel Xeon).", "rev-vdW-DF2 single point on a slab, with a search for lower electronic states, 3 runs (87 to 93 atoms): 24 to 793 s each on 16 vCPUs (AMD EPYC).", "r²SCAN+rVV10 single point on a slab, with a search for lower electronic states, 2 runs (87 to 93 atoms): 135 to 330 s each on 16 vCPUs (AMD EPYC, Intel Xeon).", "optB88-vdW single point on a slab, with a search for lower electronic states, 2 runs (87 to 93 atoms): 43 to 65 s each on 16 vCPUs (AMD EPYC).", "RPBE single point on a slab, with a search for lower electronic states, 2 runs (87 to 93 atoms): 48 to 246 s each on 16 vCPUs (AMD EPYC, Intel Xeon).", "rev-vdW-DF2 force constants of an adsorbate by finite differences in the DFT code (93 atoms): 708 s on 16 vCPUs (AMD EPYC)."]}